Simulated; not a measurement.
{"formula": "ScCuSn", "space_group": "P6_3mc", "property": "Bader charges", "method": {"name": "r²SCAN, with Bader's analysis of the density", "program": "our DFT code", "known_error": "In our tests on over 100 crystals, our DFT code's and VASP's mean charges of an element differed by 0.01 e in the median, and by about 0.3 e at most, in perchlorates, where our DFT code's match a calculation with all the electrons."}, "notes": ["A Bader charge is not an oxidation state: in a salt it's usually smaller, and in an alloy it also counts how the atoms share the space.", "Our own script averages the atoms' charges, and gives any maximum of the density on a bond between two like atoms of a non-metal or metalloid to those atoms.", "Electrons between the atoms, as in an electride, count as an atom's unless the density has a maximum there.", "The values leave out spin–orbit coupling."], "structure": {"cell": {"a": 4.379, "c": 6.893}, "sites": [["Sc", "2a", 0, 0, 0], ["Cu", "2b", "1/3", "2/3", 0.1644], ["Sn", "2b", "1/3", "2/3", 0.7684]], "relaxed_in": "r²SCAN", "starting_structure": "a calculated one from the Materials Project"}, "values": {"mean_charges_e": {"Sc": 1.52, "Cu": -0.68, "Sn": -0.85}, "mean_basin_volumes_Å3": {"Sc": 12.0, "Cu": 17.8, "Sn": 27.5}}, "ground_state": {"method": "r²SCAN", "program": "our DFT code", "energy_above_hull_meV_per_atom": 18, "magnetic_order": "none"}, "notes_on_the_results": {"notes": ["The remaining notes are on the crystal's structure and ground state.", "The crystal lies 18 meV per atom above another structure of this formula, one built by analogy with a form of ScAuSn, in space group F-43m."]}, "run_times": {"this_property": ["Our DFT code, r²SCAN single point with Bader charges (6 atoms, 847 k-points): 21 s on 4 vCPUs (AMD EPYC)."]}}